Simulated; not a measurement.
{"formula": "GaAl7N8", "space_group": "Cm", "property": "a dopant's or impurity's charge states, levels and formation energy", "of": {"defect": "Ag on Al's site", "site": ["Al", "2a", 0.5827, 0, 0.666]}, "series": ["Guests on Al's site in GaAl7N8 (Cm)", "Ag on Al's site in different crystals"], "results": {"r²SCAN": {"method": {"name": "r²SCAN supercell at one k-point, searched from several starting structures in PBEsol, corrected for its size, and set against HSE06's band edges, with the energies of the states that are stable or nearly so from a larger supercell of 128 atoms", "program": "VASP 6.6.1 for the supercells and the alignment of the band edges, and our DFT code for the host's permittivities, gap in HSE06 and competing phases, with our own scripts for the search, the relaxations and the size correction", "known_error": "As it's run here, against 33 measured levels of 4d and 5d metals on a site (21 in Si or Ge), this method was 0.18 eV off on average, or 14% of the gap (35% at worst), and mostly too high, where guessing mid-gap is 26% off. Any that it didn't find in the gap (5) count as at its edge. That passed our mark. The tests of the method as it's run here weren't blind: the calculation, and our rules for which values count, were refined after results on those cases had been seen, though nothing was fitted to them. Formation energies were checked only for 8 interstitial 3d metals in Si, and were 0.43 eV (16%) from measured ones on average, and mostly too low.", "formation_energies": "They are VASP's, all lowered by 0.05 eV, which is our DFT code's difference from it on single points at a charge of −1, each with its own elements. That is because VASP's PAW files here are lighter."}, "values": {"host_band_gap_in_HSE06_eV": 5.23, "stable_charges": [1, 0, -1, -2], "transition_levels": [{"charges": "+1/0", "above_valence_band_eV": 1.11, "below_conduction_band_eV": 4.12}, {"charges": "0/-1", "above_valence_band_eV": 1.91, "below_conduction_band_eV": 3.32}, {"charges": "-1/-2", "above_valence_band_eV": 2.68, "below_conduction_band_eV": 2.55}], "formation_energy_with_fermi_level_at_valence_band_top_eV": {"+2": 5.28, "+1": 4.89, "0": 6.0, "-1": 7.91, "-2": 10.59}, "formation_energy_with_fermi_level_in_mid_gap_eV": 5.29, "growth_for_these_energies": {"favours_the_defect": "most", "chemical_potentials_from_elements_at_0_K_eV": {"Ag": 0.0, "Al": -2.23}, "in_equilibrium_with": ["elemental Ag", "N₂ gas at 1000 K and 1 bar", "solid AlN from the Materials Project"]}, "unpaired_electrons": {"+1": 3, "0": 2, "-1": 1, "-2": 0}, "capture_of_a_carrier": {"charge_before": -2, "captures": "hole", "zero_phonon_line_eV": 2.68, "relaxation_energy_eV": 0.53, "mean_phonon_energy_meV": 63, "huang_rhys_factor": 8.3, "classical_barrier_to_nonradiative_capture_eV": 2.2, "emission_peak_if_radiative_eV": 2.15, "emission_width_at_300_K_eV": 0.47}, "further_charges_may_be_stable": true}, "bader_charges": {"method": "Bader's partition of r²SCAN's density in our DFT code, on VASP's structures and spins, in units of e. They are usually much smaller than formal charges.", "by_the_cell's_charge": {"+1": {"guest": 0.76, "atom_that_it_replaces": 2.5, "nearest_neighbours": [{"element": "N", "count": 4, "mean_charge": -1.9, "in_the_perfect_crystal": -2.45}]}, "0": {"guest": 0.68, "atom_that_it_replaces": 2.5, "nearest_neighbours": [{"element": "N", "count": 4, "mean_charge": -2.04, "in_the_perfect_crystal": -2.45}]}, "−1": {"guest": 0.54, "atom_that_it_replaces": 2.5, "nearest_neighbours": [{"element": "N", "count": 4, "mean_charge": -2.17, "in_the_perfect_crystal": -2.45}]}, "−2": {"guest": 0.32, "atom_that_it_replaces": 2.5, "nearest_neighbours": [{"element": "N", "count": 4, "mean_charge": -2.29, "in_the_perfect_crystal": -2.45}]}}}, "second_code": {"method": "Our DFT code repeated the stable states in r²SCAN as single points on VASP's structures and spins, with its own PAW files and its own energies of the elements. It then searched each for a lower electronic state, with the spin free and the atoms held. The structures, the band edges, any change in a larger supercell and any hydrogen-like estimate are taken from the first calculation, so those aren't checked.", "levels_above_valence_band": {"(+1/0)": {"VASP_eV": 1.11, "dft_eV": 1.1, "difference_as_percent_of_the_gap": -0.1}, "(0/−1)": {"VASP_eV": 1.91, "dft_eV": 1.89, "difference_as_percent_of_the_gap": -0.3}, "(−1/−2)": {"VASP_eV": 2.68, "dft_eV": 2.66, "difference_as_percent_of_the_gap": -0.3}}, "formation_energy_from_the_elements_in_mid_gap": {"VASP_eV": 7.57, "dft_eV": 7.52, "difference_as_percent": -0.6}, "search_by_charge": {"+1": "It found no state more than 0.05 eV lower.", "0": "It found no state more than 0.05 eV lower.", "−1": "It found no state more than 0.05 eV lower.", "−2": "It found no state more than 0.05 eV lower."}}, "g0w0": {"method": "Our DFT code ran G₀W₀ from r²SCAN, without spin–orbit coupling, on the host's own cell, with a k-mesh of 3×3×3, and on the defect's closed shells, with the supercell's 64 sites and one k-point. A closed shell's quasiparticle gives the level with the atoms held, and our own code corrects that for the cell's size, taking its charge as a point. VASP's energy of the relaxation that follows is added where an electron leaves, and subtracted where one arrives. A level that takes several electrons at once is the mean of its steps. These levels weren't converged in the cell's size or checked against measurements, and a d or f level can depend strongly on the functional from which G₀W₀ starts.", "host's_gap_eV": 5.96, "levels": {"(−1/−2)": {"r²SCAN's_level_as_percent_of_HSE06's_gap": 51, "G₀W₀'s_level_above_its_valence_band_eV": 2.77, "as_percent_of_its_gap": 46, "steps": [{"from_charge": -2, "to_charge": -1, "G₀W₀'s_level_with_the_atoms_held_eV": 2.19, "r²SCAN's_relaxation_energy_eV": 0.53, "change_in_a_larger_supercell_eV": 0.05}]}}}}, "HSE06": {"method": {"name": "HSE06 supercell at one k-point, with the atoms relaxed from where r²SCAN left them after a search in PBEsol, and corrected for its size, with r²SCAN's changes of energy in a larger supercell of 128 atoms", "program": "Our DFT code, after the semilocal runs in VASP 6.6.1, with our own scripts for the search, the relaxations and the size correction", "known_error": "As it's run here, against 33 measured levels of 4d and 5d metals on a site (21 in Si or Ge), this method was 0.12 eV off on average, or 10% of the gap (32% at worst), and mostly too high, where guessing mid-gap is 26% off. Any that it didn't find in the gap (6) count as at its edge. That passed our mark. The tests of the method as it's run here weren't blind: the calculation, and our rules for which values count, were refined after results on those cases had been seen, though nothing was fitted to them."}, "values": {"host_band_gap_eV": 5.23, "stable_charges": [1, 0, -1, -2], "transition_levels": [{"charges": "+1/0", "above_valence_band_eV": 0.88, "below_conduction_band_eV": 4.35}, {"charges": "0/-1", "above_valence_band_eV": 1.62, "below_conduction_band_eV": 3.61}, {"charges": "-1/-2", "above_valence_band_eV": 2.41, "below_conduction_band_eV": 2.82}], "capture_of_a_carrier": {"charge_before": -1, "captures": "electron", "zero_phonon_line_eV": 2.82, "relaxation_energy_eV": 0.61, "mean_phonon_energy_meV": 77, "huang_rhys_factor": 7.9, "classical_barrier_to_nonradiative_capture_eV": 2.02, "emission_peak_if_radiative_eV": 2.21, "emission_width_at_300_K_eV": 0.54}}}, "DD-RSH-CAM": {"method": {"name": "DD-RSH-CAM supercell at one k-point, with the atoms relaxed from where r²SCAN left them after a search in PBEsol, and corrected for its size, with r²SCAN's changes of energy in a larger supercell of 128 atoms", "program": "Our DFT code, after the semilocal runs in VASP 6.6.1, with our own scripts for the search, the relaxations and the size correction", "known_error": "As it's run here, against 31 measured levels of 4d and 5d metals on a site (21 in Si or Ge), this method was 0.17 eV off on average, or 13% of the gap (32% at worst), and mostly too high, where guessing mid-gap is 25% off. Any that it didn't find in the gap (6) count as at its edge. That passed our mark. It gave no value for 2 more. The tests of the method as it's run here weren't blind: the calculation, and our rules for which values count, were refined after results on those cases had been seen, though nothing was fitted to them."}, "values": {"host_band_gap_eV": 5.99, "stable_charges": [1, 0, -1, -2], "transition_levels": [{"charges": "+1/0", "above_valence_band_eV": 1.53, "below_conduction_band_eV": 4.46}, {"charges": "0/-1", "above_valence_band_eV": 2.17, "below_conduction_band_eV": 3.82}, {"charges": "-1/-2", "above_valence_band_eV": 2.88, "below_conduction_band_eV": 3.11}], "capture_of_a_carrier": {"charge_before": -1, "captures": "electron", "zero_phonon_line_eV": 3.11, "relaxation_energy_eV": 0.64, "mean_phonon_energy_meV": 77, "huang_rhys_factor": 8.3, "classical_barrier_to_nonradiative_capture_eV": 2.4, "emission_peak_if_radiative_eV": 2.47, "emission_width_at_300_K_eV": 0.55}}}}, "agreement": "The functionals r²SCAN, HSE06 and DD-RSH-CAM agree that this defect can turn positive (a donor level) or negative (an acceptor level), and that it is stable at a charge of +1, 0, −1 and −2. A level counts here however deep it is, and needn't dope the crystal. Further charges may be stable in r²SCAN. Of the levels that can be compared, (+1/0) differs most: r²SCAN, HSE06 and DD-RSH-CAM put it 21%, 17% and 26% of the way up their gaps, and differ by 9% of the gap. These results aren't independent: the hybrids start from r²SCAN's structures and spins, or from each other's, and try no other charge, and r²SCAN takes HSE06's band edges.", "formation_energy_from_the_elements_in_mid_gap": {"about": "The guest comes from its element at 0 K, and any atom that it replaces returns to its own, so no compound limits their chemical potentials. The Fermi level is in the middle of HSE06's gap, and each method has its own lowest charge there. The elements have r²SCAN's structures and magnetic orders in each method, but for weak moments and moves worth under 0.05 eV, and any change that r²SCAN found in a larger supercell is added in each. Unless it's noted otherwise, the r²SCAN and rev-vdW-DF2 values are VASP's, shifted by our DFT code's difference from it on single points in r²SCAN. The HSE06 value comes from the same code and supercells as its levels, with no dispersion forces. The rev-vdW-DF2 value comes from single points in VASP on r²SCAN's structures and spins, at each charge within 0.5 eV of the lowest in r²SCAN. HSE06's and rev-vdW-DF2's formation energies haven't been checked against measurements. The charge in mid-gap is −1 in r²SCAN, −2 in HSE06, −1 in rev-vdW-DF2.", "r²SCAN": {"program": "VASP, shifted towards our DFT code", "charge": -1, "energy_eV": 7.52}, "HSE06": {"program": "our DFT code", "charge": -2, "energy_eV": 7.37, "by_charge_with_fermi_level_at_valence_band_top_eV": {"+1": 7.7, "0": 8.57, "−1": 10.2, "−2": 12.6}}, "rev-vdW-DF2": {"program": "VASP, shifted towards our DFT code", "charge": -1, "energy_eV": 7.26}, "agreement": {"on_the_sign": "they agree", "spread_eV": 0.26, "spread_as_percent_of_the_mean_size": 4}}, "explaining_quantities": {"about": "These are for the first supercell, and the charges that came out stable, except those whose energy is only an estimate. Each functional relaxes from the last one's structure, and stops once it's predicted to gain under 8 meV more (16 in r²SCAN, after its first step), so distances may be a few hundredths of an Å off its own minimum, or still the last one's. One k-point can split bonds that should be equal, by as much as 6% for a soft centre in a narrow gap, and so a splitting of that size doesn't show a real distortion. A guest's move off its site may be false too. Orbitals are Kohn–Sham ones at the supercell's one k-point, which misses the band edges, and count from that functional's own valence-band top with no correction for the cell's charge, so they aren't transition levels. The nearest atoms needn't all be bonded.", "host_band_edges_on_r²SCAN's_structure_with_the_mean_potentials_aligned": {"r²SCAN": {"valence_band_top_eV": 0.0, "conduction_band_bottom_eV": 4.48}, "HSE06": {"valence_band_top_eV": -0.63, "conduction_band_bottom_eV": 4.59}}, "host_static_permittivity_in_r²SCAN_principal_values": [8.0, 8.0, 9.3], "r²SCAN": {"moments_and_shares": "within VASP's atomic spheres", "nearest_atoms_of_the_replaced_atom_Å": {"N": [1.89, 1.89, 1.89, 1.91]}, "by_charge": {"+1": {"nearest_atoms_Å": {"N": [2.13, 2.13, 2.13, 2.14]}, "guest_off_its_site_Å": 0.01, "largest_move_of_a_host_atom_Å": 0.24, "the_cell's_moment_μB": 3, "moment_on_the_guest_μB": 0.56, "highest_filled_orbital": {"eV": -0.08, "percent_on_the_guest": 17}, "lowest_empty_orbital": {"eV": 0.81, "percent_on_the_guest": 31}}, "0": {"nearest_atoms_Å": {"N": [2.14, 2.16, 2.16, 2.16]}, "guest_off_its_site_Å": 0.02, "largest_move_of_a_host_atom_Å": 0.28, "the_cell's_moment_μB": 2, "moment_on_the_guest_μB": 0.45, "highest_filled_orbital": {"eV": 0.73, "percent_on_the_guest": 34}, "lowest_empty_orbital": {"eV": 1.06, "percent_on_the_guest": 35}}, "-1": {"nearest_atoms_Å": {"N": [2.16, 2.17, 2.21, 2.21]}, "guest_off_its_site_Å": 0.03, "largest_move_of_a_host_atom_Å": 0.31, "the_cell's_moment_μB": 1, "moment_on_the_guest_μB": 0.28, "highest_filled_orbital": {"eV": 1.07, "percent_on_the_guest": 37}, "lowest_empty_orbital": {"eV": 1.37, "percent_on_the_guest": 41}}, "-2": {"nearest_atoms_Å": {"N": [2.24, 2.25, 2.25, 2.26]}, "guest_off_its_site_Å": 0.14, "largest_move_of_a_host_atom_Å": 0.48, "the_cell's_moment_μB": 0, "highest_filled_orbital": {"eV": 1.35, "percent_on_the_guest": 44}, "lowest_empty_orbital": {"eV": 5.41, "percent_on_the_guest": 4}}}}, "HSE06": {"moments_and_shares": "Hirshfeld's and Voronoi's, in our DFT code", "nearest_atoms_of_the_replaced_atom_Å": {"N": [1.89, 1.89, 1.89, 1.91]}, "by_charge": {"+1": {"nearest_atoms_Å": {"N": [2.12, 2.12, 2.13, 2.13]}, "guest_off_its_site_Å": 0.01, "largest_move_of_a_host_atom_Å": 0.24, "the_cell's_moment_μB": 3, "moment_on_the_guest_μB": 0.62, "highest_filled_orbital": {"eV": -0.18, "percent_on_the_guest": 6}, "lowest_empty_orbital": {"eV": 1.54, "percent_on_the_guest": 21}}, "0": {"nearest_atoms_Å": {"N": [2.12, 2.14, 2.14, 2.16]}, "guest_off_its_site_Å": 0.05, "largest_move_of_a_host_atom_Å": 0.29, "the_cell's_moment_μB": 2, "moment_on_the_guest_μB": 0.49, "highest_filled_orbital": {"eV": 0.71, "percent_on_the_guest": 20}, "lowest_empty_orbital": {"eV": 1.84, "percent_on_the_guest": 25}}, "-1": {"nearest_atoms_Å": {"N": [2.15, 2.15, 2.2, 2.2]}, "guest_off_its_site_Å": 0.02, "largest_move_of_a_host_atom_Å": 0.3, "the_cell's_moment_μB": 1, "moment_on_the_guest_μB": 0.32, "highest_filled_orbital": {"eV": 0.97, "percent_on_the_guest": 23}, "lowest_empty_orbital": {"eV": 2.19, "percent_on_the_guest": 32}}, "-2": {"nearest_atoms_Å": {"N": [2.23, 2.24, 2.24, 2.24]}, "guest_off_its_site_Å": 0.12, "largest_move_of_a_host_atom_Å": 0.45, "the_cell's_moment_μB": 0, "highest_filled_orbital": {"eV": 1.26, "percent_on_the_guest": 29}, "lowest_empty_orbital": {"eV": 6.19, "percent_on_the_guest": 3}}}}, "DD-RSH-CAM": {"moments_and_shares": "Hirshfeld's and Voronoi's, in our DFT code", "nearest_atoms_of_the_replaced_atom_Å": {"N": [1.89, 1.89, 1.89, 1.91]}, "by_charge": {"+1": {"nearest_atoms_Å": {"N": [2.15, 2.16, 2.16, 2.16]}, "guest_off_its_site_Å": 0.01, "largest_move_of_a_host_atom_Å": 0.27, "the_cell's_moment_μB": 3, "moment_on_the_guest_μB": 0.5, "highest_filled_orbital": {"eV": -0.25, "percent_on_the_guest": 3}, "lowest_empty_orbital": {"eV": 2.73, "percent_on_the_guest": 18}}, "0": {"nearest_atoms_Å": {"N": [2.14, 2.16, 2.16, 2.19]}, "guest_off_its_site_Å": 0.06, "largest_move_of_a_host_atom_Å": 0.31, "the_cell's_moment_μB": 2, "moment_on_the_guest_μB": 0.42, "highest_filled_orbital": {"eV": 0.82, "percent_on_the_guest": 17}, "lowest_empty_orbital": {"eV": 2.92, "percent_on_the_guest": 22}}, "-1": {"nearest_atoms_Å": {"N": [2.16, 2.16, 2.21, 2.21]}, "guest_off_its_site_Å": 0.01, "largest_move_of_a_host_atom_Å": 0.31, "the_cell's_moment_μB": 1, "moment_on_the_guest_μB": 0.3, "highest_filled_orbital": {"eV": 0.96, "percent_on_the_guest": 19}, "lowest_empty_orbital": {"eV": 3.21, "percent_on_the_guest": 30}}, "-2": {"nearest_atoms_Å": {"N": [2.25, 2.25, 2.25, 2.25]}, "guest_off_its_site_Å": 0.11, "largest_move_of_a_host_atom_Å": 0.45, "the_cell's_moment_μB": 0, "highest_filled_orbital": {"eV": 1.2, "percent_on_the_guest": 24}, "lowest_empty_orbital": {"eV": 7.04, "percent_on_the_guest": 3}}}}}, "structure": {"host": {"relaxed_in": "r²SCAN", "relaxed_by": "our DFT code", "cell": {"a": 10.019, "b": 6.231, "c": 7.364, "beta": 132.87}, "sites": [["Ga", "2a", 0, 0, 0], ["Al", "2a", 0.0854, 0, 0.6667], ["Al", "2a", 0.5012, 0, 0.0005], ["Al", "2a", 0.5827, 0, 0.666], ["Al", "4b", 0.2511, 0.2502, 0.5008], ["Al", "4b", 0.3348, 0.2494, 0.1681], ["N", "2a", 0.3109, 0, 0.0007], ["N", "2a", 0.3929, 0, 0.6667], ["N", "2a", 0.8052, 0, 1], ["N", "2a", 0.8928, 0, 0.6602], ["N", "4b", 0.0613, 0.2506, 0.5008], ["N", "4b", 0.1471, 0.2548, 0.1709]], "starting_structure": "an ordered model of a disordered alloy, made by putting other elements into a structure from the Materials Project or the Crystallography Open Database and relaxing it with the learned potential PET-OMat"}, "defect_in_r²SCAN": {"supercell_vectors_Å": [[-5.009, -6.231, -5.396], [5.009, -6.231, 5.396], [-5.01, -6.231, 5.398]], "the_16_nearest_atoms_from_the_guest_by_charge_Å": {"+1": [["N", 0.7, -1.75, -0.99], ["N", 0.7, 1.75, -0.99], ["N", 0.64, 0.0, 2.03], ["N", -2.14, 0.0, 0.02], ["N", 3.12, 0.0, -0.02], ["Al", -2.53, 1.6, -0.91], ["Al", -2.53, -1.6, -0.91], ["Al", -2.53, 0.0, 1.87], ["Al", 0.0, 1.57, -2.74], ["Al", 0.0, -1.57, -2.74], ["Al", 2.59, 1.58, -0.9], ["Al", 2.59, -1.58, -0.9], ["Ga", 2.58, 0.0, 1.83], ["Al", 0.01, 3.17, 0.03], ["Al", 0.01, -3.17, 0.03], ["Al", 0.0, -1.61, 2.76]], "0": [["N", 0.6, 0.0, 2.05], ["N", 0.7, 1.74, -1.07], ["N", 0.69, -1.74, -1.06], ["N", -2.16, 0.0, 0.01], ["Ga", 2.51, 0.0, 1.8], ["N", 3.11, 0.0, -0.06], ["Al", -2.53, 1.58, -0.93], ["Al", -2.54, 0.0, 1.84], ["Al", -2.53, -1.59, -0.93], ["Al", 0.01, 3.14, -0.02], ["Al", 0.01, -3.14, -0.02], ["Al", 2.55, -1.57, -0.94], ["Al", 2.55, 1.57, -0.94], ["Al", -0.01, 1.59, 2.74], ["Al", -0.01, -1.59, 2.74], ["Al", 0.0, 1.57, -2.77]], "-1": [["N", -2.16, 0.0, 0.02], ["N", 0.63, 0.0, 2.08], ["N", 0.73, 1.8, -1.06], ["N", 0.74, -1.8, -1.06], ["Al", -2.49, 1.58, -0.91], ["Al", -2.49, -1.58, -0.91], ["Ga", 2.53, 0.0, 1.8], ["Al", -2.51, 0.0, 1.84], ["Al", 0.06, 3.13, -0.02], ["Al", 0.06, -3.13, -0.02], ["Al", 2.55, 1.58, -0.93], ["Al", 2.55, -1.58, -0.93], ["N", 3.15, 0.0, -0.05], ["Al", 0.04, 1.58, -2.72], ["Al", 0.04, -1.58, -2.72], ["Al", 0.02, 1.58, 2.74]], "-2": [["N", -2.24, 0.01, 0.04], ["N", 0.89, -1.8, -1.02], ["N", 0.88, 1.81, -1.01], ["N", 0.8, 0.01, 2.11], ["Al", -2.4, -1.56, -0.87], ["Al", -2.39, 1.58, -0.87], ["Al", -2.4, 0.01, 1.86], ["Al", 0.16, -1.57, -2.66], ["Al", 0.17, 1.58, -2.66], ["Al", 0.18, -3.1, 0.02], ["Al", 0.18, 3.12, 0.02], ["Al", 0.16, -1.55, 2.76], ["Al", 0.16, 1.56, 2.76], ["Al", 2.68, -1.56, -0.88], ["Ga", 2.66, 0.01, 1.83], ["Al", 2.69, 1.57, -0.87]]}}}, "notes": {"on all the methods": ["Charges from +2 to −4 were calculated, in a supercell of 64 atoms whose images lie 9.6 Å apart. There, at one mean-value k-point, away from Γ, VASP relaxed 196 defect structures with PBEsol, and then, with r²SCAN, the best at each charge that the defect held. A relaxation stops, often at its first step in the second functional, once it is predicted to gain under 4 meV more in the first or 8 meV in the second (16 after its first step), and that gain is counted. One that runs out of steps may have up to 50 meV left. The size correction (after Kumagai and Oba) uses a static permittivity of 8.0 to 9.3 by axis. Of the structures in PBEsol, 28 began from random distortions on the reported site, at charges of +2, +1, 0, −1 and −2. Where PBEsol left other forms near the best there, the lowest few were relaxed in r²SCAN too. That stage found no clearly lower state that is counted. Each of three sites of Al had its own search through the charges. The numbers here are for the site Al3, on which the defect costs least in r²SCAN, to within 0.05 eV, at a charge of 0. Of the five sites that Al has, only three were calculated.", "The levels on the other sites are only for information, and are from r²SCAN's energies in the first supercell, counted from HSE06's valence-band top. On Al5 it costs 0.04 eV more in mid-gap, and has (+1/0) at 1.14 eV; (0/−1) at 1.92 eV; (−1/−2) at 2.68 eV. On Al4 it costs 0.02 eV more in mid-gap, and has (+1/0) at 1.19 eV; (0/−1) unsettled at 1.85 eV; (−1/−2) at 2.82 eV.", "Only the nearest neighbours are listed, so longer bonds may be left out.", "An element's sites are numbered in the order in which the structure lists them.", "Every value leaves out spin–orbit coupling, which in r²SCAN hardly changes the host's gap.", "The host was relaxed with its symmetry kept. On a coarser k-mesh that both codes took, VASP's gap with the supercell's PAW files differs from our DFT code's in HSE06 by −0.008 eV (−0.2%), and in DD-RSH-CAM by −0.045 eV (−0.7%). The conduction-band bottom is set by our DFT code's gap, so depths below it from VASP's cells would change by as much against VASP's own.", "DD-RSH-CAM's share of exact exchange comes from the electronic permittivity in r²SCAN, and wasn't made self-consistent. Fitted to the screening in the random-phase approximation on r²SCAN's bands, its inverse range is 1.44 Å⁻¹.", "The search can still miss a lower structure. In 91 settled defects of a random sample, twelve further random starting structures at each charge that they held lowered the least energy at some Fermi level by over 0.1 eV in 11, in r²SCAN's first supercell. The median of those falls was 0.4 eV (17% of the gap), and the largest 1.9 eV. Counting unstable charges too, 27 of 424 states fell by over 0.1 eV. This record's values include no such further random structures.", "To scale any error here, 0.1 eV is 1.9% of this crystal's gap in HSE06. The tests and other runs of ours that the methods' notes cite mostly used earlier builds of the programs."], "on r²SCAN": ["At a charge of +2, HSE06's search found another spin lower, by up to 0.54 eV. That may not have been run or counted in r²SCAN, so its energy there may be too high, and a level wrong or missing.", "Aligned by the mean electrostatic potential, HSE06's valence-band top lies 0.63 eV below r²SCAN's, and its conduction-band bottom 0.11 eV above r²SCAN's, whose gap is 4.48 eV with the supercell's settings. Unless it is said below, a deep level stays put while those edges move, so its depth changes by that edge's shift.", "With r²SCAN, VASP also relaxed the states that are stable or nearly so in a larger supercell, of 128 atoms whose images lie 11.8 Å apart, and corrected them likewise. That changed their energies by +0.06 eV at +1, +0.02 eV at 0, +0.04 eV at −1 and +0.09 eV at −2. The results include those changes, while the structures and the relaxation that follows a capture are the first cell's. Any other charge takes the change of the nearest one that was repeated. Counting from the valence-band top, the first cell alone gave (+1/0) at 1.15 eV; (0/−1) at 1.88 eV; (−1/−2) at 2.63 eV.", "At a charge of −2, it has 4 N at 2.25 Å, where Al had 4 N at 1.89 Å. At a charge of −1, with one unpaired electron and 79% of the atoms' spin on one Ag and two N, it has 4 N at 2.16 to 2.21 Å, where Al had 4 N at 1.89 Å. At a charge of 0, with two unpaired electrons and 75% of the atoms' spin on one Ag and three N, it has 4 N at 2.14 to 2.16 Å, where Al had 4 N at 1.89 Å. At a charge of +1, with three unpaired electrons and 83% of the atoms' spin on one Ag and four N, it has 4 N at 2.13 Å, where Al had 4 N at 1.89 Å.", "These energies put the crystal 2 meV per atom above its competing phases of other formulas, which is within the functional's error, so it is taken as level with them, which narrows the chemical potentials' range or fixes them.", "At a charge of −2 the defect can capture a hole from the valence-band top, which frees 2.68 eV. The atoms then move, by 1.7 amu^½ Å in mass-weighted distance, and give 0.53 eV to phonons, so the emission peaks at 2.15 eV. Of that relaxation, 0.23 eV is the correction for the cell's size, mostly for the ions' polarisation beyond it. The motion and its forces are only those within the cell. By the forces that set off that motion, the phonons' mean energy is 63 meV, and so the Huang–Rhys factor is 8.3. That makes the band 0.43 eV wide at half its height in the cold, and 0.47 eV at 300 K. The two states' parabolas cross 2.2 eV up, which is the classical barrier to capture without light. Any error in HSE06's gap passes into these energies. Stiff modes rule the phonons' mean energy, so the Huang–Rhys factor is a lower bound. This isn't the light of a transition within Ag's own d or f shells, which wasn't calculated. In our tests of an earlier version of this method in GaN, emission peaks were 0.15 to 0.9 eV too low, or 4 to 26% of its gap.", "Where Ag has a partly filled d or f shell, its levels are less sure, since r²SCAN misplaces such a shell.", "With the Fermi level at the valence-band top, the formation energy is 23.89 eV at a charge of −4. By these runs that charge is never stable, and in a larger cell the defect may not keep it.", "N₂ is taken as no richer than at 1000 K and 1 bar, and all else is at 0 K.", "The supercell's shape and volume were held, and the strain around this Ag reaches its images, so the formation energies may be too high or too low.", "HSE06 often makes so wide a gap too narrow, by a few tenths of an eV or, in the widest, by over 2 eV, so levels may lie further from one edge or both than is given, and one just inside the true gap may be missed. The edges' error also passes into the formation energies of charged states, and of those with a shallow or localised carrier.", "The chemical potentials rest on energies at 0 K in r²SCAN, by our DFT code, of the elements, the host and any competing phases, each relaxed within its symmetry and searched for lower magnetic states in small cells. Those phases were picked from lists of known and predicted crystals by earlier calculations and learned potentials' estimates, so one may have been missed. Unmeasured cells that seem to be only the host with a little of the guest weren't counted."], "on HSE06": ["Our DFT code then relaxed the perfect cell and six of the defect's structures in HSE06, on the same lattice. The perfect cell's atoms moved by up to 0.01 Å, which gained 0.01 eV, and the defect's structures were given the same moves beforehand. The valence-band top and the gap of 5.23 eV are HSE06's by our DFT code for the crystal's own cell, whose atoms were relaxed likewise, but on a k-mesh and with its symmetry kept. That hardly changed the gap.", "At each structure's end our DFT code searched for a lower electronic state, with the net spin free. The atoms were held in that search, so it can miss a state that is lower only once they have moved. At a charge of +2 the state that counts is that search's, with two unpaired electrons, and lies 0.54 eV below the state with no net spin from which the search began, which is part of its gain on relaxing.", "With r²SCAN, VASP also relaxed the states that are stable or nearly so in a larger supercell, of 128 atoms whose images lie 11.8 Å apart, and corrected them likewise. That changed their energies by +0.06 eV at +1, +0.02 eV at 0, +0.04 eV at −1 and +0.09 eV at −2. HSE06 wasn't run in that cell, and its energies at those charges are given the same changes. Any other charge takes the change of the nearest one that was repeated.", "As the Fermi level rises through the gap, the defect's charge goes from +1 to 0, then −1, then −2. (+1/0) lies 0.88 eV above the valence-band top and 4.35 eV below the conduction-band bottom. (0/−1) lies 1.62 eV above the valence-band top and 3.61 eV below the conduction-band bottom. (−1/−2) lies 2.41 eV above the valence-band top and 2.82 eV below the conduction-band bottom.", "Counting from the valence-band top, the study from r²SCAN's energies, in the same gap, has (+1/0) at 1.11 eV; (0/−1) at 1.91 eV; (−1/−2) at 2.68 eV.", "At a charge of −2, it has 4 N at 2.24 Å, where Al had 4 N at 1.90 Å. At a charge of −1, with one unpaired electron and 76% of the atoms' spin on one Ag and two N, it has 4 N at 2.15 to 2.20 Å, where Al had 4 N at 1.90 Å. At a charge of 0, with two unpaired electrons and 74% of the atoms' spin on one Ag and three N, it has 4 N at 2.12 to 2.16 Å, where Al had 4 N at 1.90 Å. At a charge of +1, with three unpaired electrons and 78% of the atoms' spin on one Ag and four N, it has 4 N at 2.13 Å, where Al had 4 N at 1.90 Å.", "The defect's own relaxation in HSE06 gained 0.58 eV at +2, 0.01 eV at +1, 0.02 eV at 0, 0.02 eV at −1, 0.02 eV at −2 and 0.01 eV at −4.", "At a charge of −1 the defect can capture an electron from the conduction-band bottom, which frees 2.82 eV. The atoms then move, by 1.6 amu^½ Å in mass-weighted distance, and give 0.61 eV to phonons, so the emission peaks at 2.21 eV. Of that relaxation, 0.24 eV is the correction for the cell's size, mostly for the ions' polarisation beyond it. The motion and its forces are only those within the cell. By the forces that set off that motion, the phonons' mean energy is 77 meV, and so the Huang–Rhys factor is 7.9. That makes the band 0.51 eV wide at half its height in the cold, and 0.54 eV at 300 K. The two states' parabolas cross 2.0 eV up, which is the classical barrier to capture without light. Any error in HSE06's gap passes into these energies. Stiff modes rule the phonons' mean energy, so the Huang–Rhys factor is a lower bound. This isn't the light of a transition within Ag's own d or f shells, which wasn't calculated. This hybrid's light, as it's calculated here, wasn't checked against measurement.", "Where Ag has a partly filled d or f shell, its levels are less sure, since its starting structures and spins come from semilocal functionals, and a hybrid too can misplace such a shell.", "HSE06 often makes so wide a gap too narrow, by a few tenths of an eV or, in the widest, by over 2 eV, so levels may lie further from one edge or both than is given, and one just inside the true gap may be missed.", "The search can miss holes that are trapped on separate anions, and the hybrid was given a further start for them only where its notes say so, on one choice of atoms. So a state with several holes may lie lower than any here, by some tenths of an eV or more, which would move or add levels on the valence band's side."], "on DD-RSH-CAM": ["Our DFT code then relaxed the perfect cell and six of the defect's structures in DD-RSH-CAM, on the same lattice. The perfect cell's atoms moved by up to 0.01 Å, which gained 0.00 eV, and the defect's structures were given the same moves beforehand. The valence-band top and the gap of 5.99 eV are DD-RSH-CAM's by our DFT code for the crystal's own cell, whose atoms were relaxed likewise, but on a k-mesh and with its symmetry kept. That hardly changed the gap. DD-RSH-CAM's share of exact exchange falls from 100% at short range to 23% at long range, which is the inverse of the crystal's electronic permittivity, and is half way between at 0.3 Å.", "At each structure's end our DFT code searched for a lower electronic state, with the net spin free. The atoms were held in that search, so it can miss a state that is lower only once they have moved. At a charge of +2 the state that counts is that search's, with two unpaired electrons, and lies 1.09 eV below the state with no net spin from which the search began, which is part of its gain on relaxing.", "With r²SCAN, VASP also relaxed the states that are stable or nearly so in a larger supercell, of 128 atoms whose images lie 11.8 Å apart, and corrected them likewise. That changed their energies by +0.06 eV at +1, +0.02 eV at 0, +0.04 eV at −1 and +0.09 eV at −2. DD-RSH-CAM wasn't run in that cell, and its energies at those charges are given the same changes. Any other charge takes the change of the nearest one that was repeated.", "As the Fermi level rises through the gap, the defect's charge goes from +1 to 0, then −1, then −2. (+1/0) lies 1.53 eV above the valence-band top and 4.46 eV below the conduction-band bottom. (0/−1) lies 2.17 eV above the valence-band top and 3.82 eV below the conduction-band bottom. (−1/−2) lies 2.88 eV above the valence-band top and 3.11 eV below the conduction-band bottom.", "Counting from the valence-band top, the study from r²SCAN's energies, in HSE06's gap of 5.2 eV, has (+1/0) at 1.11 eV; (0/−1) at 1.91 eV; (−1/−2) at 2.68 eV. That puts (+1/0) 4.12 eV, (0/−1) 3.32 eV and (−1/−2) 2.55 eV below HSE06's conduction-band bottom.", "At a charge of −2, it has 4 N at 2.25 Å, where Al had 4 N at 1.90 Å. At a charge of −1, with one unpaired electron and 64% of the atoms' spin on one N and one Ag, it has 4 N at 2.16 to 2.21 Å, where Al had 4 N at 1.90 Å. At a charge of 0, with two unpaired electrons and 79% of the atoms' spin on three N and one Ag, it has 4 N at 2.14 to 2.19 Å, where Al had 4 N at 1.90 Å. At a charge of +1, with three unpaired electrons and 81% of the atoms' spin on four N and one Ag, it has 4 N at 2.16 Å, where Al had 4 N at 1.90 Å.", "The defect's own relaxation in DD-RSH-CAM gained 1.13 eV at +2, 0.03 eV at +1, 0.05 eV at 0, 0.02 eV at −1, 0.02 eV at −2 and 0.03 eV at −4.", "At a charge of −1 the defect can capture an electron from the conduction-band bottom, which frees 3.11 eV. The atoms then move, by 1.6 amu^½ Å in mass-weighted distance, and give 0.64 eV to phonons, so the emission peaks at 2.47 eV. Of that relaxation, 0.25 eV is the correction for the cell's size, mostly for the ions' polarisation beyond it. The motion and its forces are only those within the cell. By the forces that set off that motion, the phonons' mean energy is 77 meV, and so the Huang–Rhys factor is 8.3. That makes the band 0.52 eV wide at half its height in the cold, and 0.55 eV at 300 K. The two states' parabolas cross 2.4 eV up, which is the classical barrier to capture without light. Any error in DD-RSH-CAM's gap passes into these energies. Stiff modes rule the phonons' mean energy, so the Huang–Rhys factor is a lower bound. This isn't the light of a transition within Ag's own d or f shells, which wasn't calculated. This hybrid's light, as it's calculated here, wasn't checked against measurement.", "Where Ag has a partly filled d or f shell, its levels are less sure, since its starting structures and spins come from semilocal functionals, and a hybrid too can misplace such a shell.", "The search can miss holes that are trapped on separate anions, and the hybrid was given a further start for them only where its notes say so, on one choice of atoms. So a state with several holes may lie lower than any here, by some tenths of an eV or more, which would move or add levels on the valence band's side."]}, "run_times": ["HSE06 single point, with a search for lower states, in our DFT code, 2 runs (64 atoms): 73 to 99 s each on 8 vCPUs (AMD EPYC, Intel Xeon).", "HSE06 relaxation, with a search for lower states, in our DFT code, 7 runs (64 atoms): 53 to 1,284 s each on 8 vCPUs (AMD EPYC, Intel Xeon).", "HSE06 band edges of the host in our DFT code (16 atoms): 16 s on 16 vCPUs (AMD EPYC).", "HSE06 relaxation of the host's own cell in our DFT code (16 atoms): 155 s on 8 vCPUs (Intel Xeon).", "HSE06 band edges of the host in our DFT code (16 atoms): 84 s on 8 vCPUs (Intel Xeon).", "DD-RSH-CAM single point, with a search for lower states, in our DFT code, 2 runs (64 atoms): 124 to 339 s each on 8 vCPUs (AMD EPYC, Intel Xeon).", "DD-RSH-CAM relaxation, with a search for lower states, in our DFT code, 7 runs (64 atoms): 70 to 3,096 s each on 8 vCPUs (AMD EPYC, Intel Xeon).", "DD-RSH-CAM band edges of the host in our DFT code (16 atoms): 28 s on 16 vCPUs (AMD EPYC).", "DD-RSH-CAM relaxation of the host's own cell in our DFT code (16 atoms): 94 s on 8 vCPUs (AMD EPYC).", "DD-RSH-CAM band edges of the host in our DFT code (16 atoms): 79 s on 8 vCPUs (AMD EPYC).", "HSE06 single point of a reference in our DFT code, 2 runs (1 atoms): 12 to 20 s each on 8 vCPUs (AMD EPYC).", "r²SCAN single point, with a search for lower states, in our DFT code, 5 runs (64 atoms): 20 to 239 s each on 8 vCPUs (AMD EPYC, Intel Xeon).", "r²SCAN single point of a reference in our DFT code, 2 runs (1 atoms): 3 to 7 s each on 8 vCPUs (AMD EPYC).", "G₀W₀ of the host in our DFT code (16 atoms): 24 s on 16 vCPUs (AMD EPYC).", "G₀W₀ of a doped supercell in our DFT code (64 atoms): 35 s on 16 vCPUs (AMD EPYC)."]}